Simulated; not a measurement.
{"formula": "ZrRhIrIn", "space_group": "I-4m2", "property": "optical response and colour of a metal", "method": {"name": "r²SCAN", "program": "dft", "known_error": "In our tests on 21 metals, its reflectance near 633 nm missed the measured one by 4 percentage points in the median, but by 19 to 28 in copper, TiN and AuAl₂, and in an earlier test by 38 in VN."}, "notes": ["The spectrum is that of independent particles, without local fields or spin–orbit coupling. The free electrons' damping isn't calculated, but taken as 0.1 eV. The transitions between bands are smeared by 0.1 eV, and their lifetimes, which would smooth peaks and dips, are left out.", "A reflectance is a flat surface's at normal incidence, and the colour is that of its mirror reflection in daylight. They and ε are means over polarisations. The film is free-standing and has that mean ε, and the sunlight is AM1.5G. The sphere is far smaller than the wavelength, and a value for a range is a mean over photon energy.", "The lowest plasmon is taken as the first energy at which ε₁ rises through zero with an ε₂ under 2, or under 5 if that zero is sharp. The strongest peak of energy loss can lie far higher. Over 8 eV ε₁ often grazes zero, so the plasmon can be many eV wide, and another zero could have counted. Its energy hasn't been tested against measurement."], "caution": "Some of these results are doubtful; see the notes after them.", "structure": {"cell": {"a": 4.355, "c": 7.164}, "sites": [["Zr", "2a", 0, 0, 0], ["Rh", "2c", 0, 0.5, 0.25], ["Ir", "2d", 0, 0.5, 0.75], ["In", "2b", 0, 0, 0.5]], "relaxed_in": "r²SCAN", "starting_structure": "a calculated one from the Open Quantum Materials Database"}, "values": {"unscreened_plasma_energy_of_free_electrons_eV": 4.79, "least_unscreened_plasma_energy_over_polarisations_eV": 1.79, "polarisation_of_plasmon_and_onset": "along c", "lowest_plasmon_eV": 13.62, "interband_onset_eV": null, "reflectance_percent": {"450 nm": 47, "550 nm": 50, "633 nm": 49, "650 nm": 50}, "permittivity_at_633_nm": {"ε1": 12, "ε2": 23}, "interband_ε2": {"0.5 eV": 18, "0.75 eV": 14, "1 eV": 15, "1.25 eV": 16, "1.5 eV": 16, "2 eV": 24, "3 eV": 18, "5 eV": 13}, "colour_CIELAB": {"L*": 76, "a*": -1, "b*": 2, "C*": 2}, "sunlight_absorbed_by_an_opaque_piece_percent": 44, "daylight_through_a_10_nm_film_percent": 20, "width_of_hyperbolic_range_eV": 0.95, "absorption_of_a_small_sphere_in_water_um2_per_um3": {"400 to 700 nm": 12, "700 to 1350 nm": 4.3}, "mean_interband_ε2_from_800_to_2500_nm": 15}, "ground_state": {"method": "r²SCAN", "program": "dft", "energy_above_hull_meV_per_atom": 0, "magnetic_order": "none"}, "notes_on_the_results": {"notes": ["The free electrons' plasma energy is 4.79 eV (1.8 across c and 7.9 along c). The plasmon is given for light polarised along c, where the crystal conducts best. That polarisation's ε₁ first rises through zero at 1.93 eV, but with an ε₂ of 7.1 that is too damped to count as a plasmon. The lowest zero that is sharp, or has little loss, is the plasmon at 13.62 eV.", "Up to 8 eV, the mean ε₂ of the transitions between bands has a local peak of 24 at 2.1 eV. For light polarised along c, the ε₂ of the transitions between bands is already over 1 at 0.3 eV, the lowest energy that is looked at, so no onset is given. A clear window, in which it stays under 1 just above the plasmon, is looked for only where the plasmon lies under 5 eV.", "At 633 nm, by axis, ε is 18 + 31i across c and 0.56 + 7.2i along c. Depending on the polarisation, it reflects 56% across c and 35% along c, a contrast of 21 points.", "Between 0.5 and 5 eV, a small sphere of it in water absorbs with its most prominent peak at 1.78 eV, where its cross-section for each volume is 12 μm² per μm³ and ε is −3.5 + 6.5i for the polarisation that absorbs most. By 5 eV that cross-section has risen further, to 41. The sphere's plasmon needs ε₁ near −3.5 and a small ε₂.", "From 0.67 eV to 1.62 eV the crystal is hyperbolic: ε₁ is negative for one polarisation and positive for another, and in both larger in size than ε₂. The loss matters least at 0.93 eV, where ε is 24 + 19i across c and −53 + 14i along c. Its lower end is set by the positive ε₁, and just beyond it ε is 21 + 21i across c. Its upper end is set by the positive ε₁, and just beyond it ε is 23 + 23i across c.", "Its free electrons move almost only along one direction. Such a metal often opens a gap by a Peierls distortion, which needs a larger cell or less symmetry than the relaxation allows."]}, "run_times": {"this_property": ["r²SCAN single point with independent-particle optics (4 atoms, 800 k-points, 36 empty bands): 12 min on 4 vCPUs (AMD EPYC)."]}}